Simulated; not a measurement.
{"formula": "CeRu4B4", "space_group": "I4_1/acd", "property": "Mössbauer parameters", "of": {"nucleus": "99Ru"}, "method": {"name": "r²SCAN", "program": "dft", "known_error": "In our tests its isomer shifts missed 11 measured ones by 0.06 mm/s on average, of a range of 1.9."}, "notes": ["The parameters are for atoms at rest. Velocities are for the γ ray of 89.4 keV. The coupling is eQVzz, for the excited level's tabulated quadrupole moment Q of +231 mb (Stone, IAEA, INDC(NDS)-0833, 2021).", "The isomer shift is against Ru metal, from the density at the nucleus by a straight line that is fitted to the measured shifts of 11 sites. Four of those are complex ions, which we calculated in salts of our own choice. We haven't compared this nucleus's calculated couplings with measured ones.", "Spin–orbit coupling is left out, which can move the gradients at and beside Ce. In our tests it moved some heavy elements' by next to nothing, and Bi's in Bi₂Se₃ by over half.", "Where the asymmetry is near 1, the signs and Vzz's axis say little.", "The remaining notes are on the crystal's structure and ground state.", "r²SCAN leaves the 4f electron of trivalent Ce at the Fermi level, which can make an insulator a metal. A partly filled 4f shell has several states in r²SCAN, and a calculation can end in one that is up to 0.1 eV per atom above the lowest."], "structure": {"origin_choice": 2, "cell": {"a": 7.469, "c": 15.098}, "sites": [["Ce", "8b", 0, 0.25, 0.125], ["Ru", "32g", 0.1141, 0.1017, 0.4361], ["B", "32g", 0.144, 0.083, 0.2929]], "relaxed_in": "r²SCAN", "starting_structure": "a calculated one from the Materials Project"}, "values": {"sites": {"Ru": {"isomer_shift_mm_per_s": -0.22, "quadrupole_coupling_mm_per_s": -0.39, "Vzz_1e21_V_per_m2": -5.05, "asymmetry": 0.84, "Vzz_axis": "towards a neighbouring B"}}}, "ground_state": {"method": "r²SCAN", "program": "dft", "energy_above_hull_meV_per_atom": 0, "magnetic_order": "none"}, "notes_on_the_results": {"notes": ["By Löwdin's projections, Ru's d orbitals hold 7.18 electrons, and dxy + dx²−y² − (dxz + dyz)/2 − dz² is +0.09, with z along the axis of Vzz. These counts move charge from anions to cations, so they compare only between sites with like neighbours, and to about 0.03 electron. A positive imbalance makes Vzz more positive, but uneven p orbitals, which aren't counted, often outweigh it."]}, "run_times": {"this_property": ["r²SCAN single point with electric field gradients, 2 runs (36 atoms): 22 s (147 k-points) and 28 s (245 k-points) on 16 vCPUs (AMD EPYC).", "r²SCAN single point (36 atoms, 200 k-points): 41 s on 16 vCPUs (AMD EPYC).", "Together these used 24 vCPU-minutes."]}}